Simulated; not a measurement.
{"series": "Zr in place of Si at the dislocations of Si", "what_changes": "the dislocation", "about": "These values are gathered from the members' own records, and the series may have further members that aren't given here. A pair of members is compared in the methods that have both. The methods disagree on it if two put it in opposite orders, each by more than any stated margin, and it's otherwise too close to tell if one is within that margin. Signs are counted likewise. A percentage is null where the mean size is within the margin. Agreement between methods doesn't show that they're right.", "quantities": [{"quantity": "the binding energy at the best place found, with the Fermi level at mid-gap unless a note says otherwise, in eV (positive for attraction)", "methods_and_checks": ["Plane-wave PAW DFT, on periodic arrays of dislocations 1 to 4 nm apart. r²SCAN relaxed the structures, and the other methods are single points. This kind of calculation missed its small check against measurements. In Si, r²SCAN binds neutral O 44% and neutral B 90% more strongly than measured, and neutral Au 53% more weakly, though measurements average over sites. A weaker check of sites, mostly against images of nitride alloys, passed with 9 of 10: in eight cases in GaN, AlN and diamond (four from one experiment) r²SCAN puts the solute on the observed side of the core, as its size alone would, and in GaN it picks the dislocation that gathers more Al, but not the one that gathers more Mg. Binding energies in other hosts, and the charge levels, are unchecked."], "members": [{"member": "30° Shockley partial", "r²SCAN": 1.14, "HSE06": 1.17, "dielectric-dependent r²SCAN hybrid": 1.17}, {"member": "90° Shockley partial (double period)", "r²SCAN": 1.49, "HSE06": 1.52, "dielectric-dependent r²SCAN hybrid": 1.48}, {"member": "90° Shockley partial (single period)", "r²SCAN": 1.99, "HSE06": 2.05, "dielectric-dependent r²SCAN hybrid": 1.99}, {"member": "Frank partial of interstitial type", "r²SCAN": 2.22, "HSE06": 2.25, "dielectric-dependent r²SCAN hybrid": 2.27}, {"member": "Frank partial of vacancy type", "r²SCAN": 2.39, "HSE06": 2.41, "dielectric-dependent r²SCAN hybrid": 2.43}, {"member": "perfect 60° dislocation (glide set)", "note": "In r²SCAN the clean cell would itself take up charge at that Fermi level, so the neutral line isn't the true reference there.", "r²SCAN": 1.69, "HSE06": 1.69, "dielectric-dependent r²SCAN hybrid": 1.68}, {"member": "perfect screw dislocation (glide set)", "r²SCAN": 1.89, "HSE06": 1.96, "dielectric-dependent r²SCAN hybrid": 1.92}], "agreement": {"margin": 0.03, "all methods": {"on_each_member's_sign": {"agree": 7, "disagree": 0}, "on_each_pair's_order": {"agree": 21, "disagree": 0}}, "HSE06 against r²SCAN": {"on_each_member's_sign": {"agree": 7, "disagree": 0}, "on_each_pair's_order": {"agree": 21, "disagree": 0}, "mean_difference": 0.0343, "mean_absolute_difference_as_percent_of_the_mean_size": 1.9, "mean_absolute_difference_in_changes_between_members_as_percent_of_their_mean_size": 5.3}, "dielectric-dependent r²SCAN hybrid against r²SCAN": {"on_each_member's_sign": {"agree": 7, "disagree": 0}, "on_each_pair's_order": {"agree": 21, "disagree": 0}, "mean_difference": 0.0186, "mean_absolute_difference_as_percent_of_the_mean_size": 1.3, "mean_absolute_difference_in_changes_between_members_as_percent_of_their_mean_size": 5.6}}}]}